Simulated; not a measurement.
{"material": "amorphous In₇₃Ga₂₇ oxide", "family": "amorphous oxide semiconductors", "design": {"base": "In", "second": "Ga", "second_percent": 27, "third": null, "third_percent": 0, "fourth": null, "fourth_percent": 0}, "nominal_atomic_percent": {"Ga": 10.8, "In": 29.2, "O": 60.0}, "method": "One cell of this glass, which learned potentials quenched from the melt and DFT then relaxed. One cell's values scatter about the glass's. Springs kept the hot anions from pairing. So fast a quench leaves more disorder than a real glass has, and the composition may really crystallise or unmix. VASP then calculated the cells in r²SCAN+rVV10 at one k-point, without spin. A cell counts as relaxed if no force is over 0.15 eV/Å. A learned potential proposes how the ions follow a strain or a field, and directions in which it slides are pinned. That can leave one cell's modulus a fifth too high. The moduli are Voigt's averages, an upper bound. Neighbours are counted within 1.32 times the cation's usual distance to its three nearest anions, and their means are over the cations. The mean bond length averages each kind of bond's median. The formation energy is from the elements' crystals and molecules, whose runs had their own cutoff and k-meshes, with no correction. The electrons' responses are plain r²SCAN's. ε∞ is from our DFT code, by perturbation theory on a 3×3×3 mesh, with the cells as VASP had relaxed them. The ions' part of κ is VASP's, with Born charges from a finite field at one k-point. The spectrum is VASP's, of independent electrons on a 3×3×3 mesh, with the empty bands raised by HSE06's shift. Tauc's line is fitted where α is 30,000 to 200,000 per cm, and no gap is given where it ends well below the cells' lowest transitions. The index is at 633 nm, from our DFT code's ε∞, with that spectrum's dispersion.", "check_against_measurements": {"summary": "Against measurements on dense films and bulk glasses of oxides and oxynitrides, this method's mean error, and its root-mean-square error in a change, were: density 1% low and 5% (45 cases); Young's modulus 18% low and 21% (29 cases); index 1% high and 3% (34 cases); dielectric constant κ 3% low and 37% (76 cases); Tauc gap 13% low and 23% (31 cases, and 1 with no value). Over amorphous materials of all sorts, they were 1% high and 2% for 50 bond lengths, and 1% high and 13% for 53 coordination numbers. No formation energy or thermal conductivity was compared. Those cases had ε∞ from VASP's finite field at one k-point, so the index and κ with our DFT code's ε∞ haven't been compared with measurements.", "properties": {"density": {"bar": "met", "least_change_taken_as_resolved": "12%"}, "Young's modulus": {"bar": "missed, with an error in a change of 21% (23% among films), against a bar of 11% and 64% for predicting no change", "least_change_taken_as_resolved": "26%"}, "refractive index": {"bar": "missed, with an error in a change of 4.1% among films, against a bar of 3.5% and 19% for predicting no change", "least_change_taken_as_resolved": "7%"}, "dielectric constant κ": {"bar": "missed, with an error in a change of 37% (45% among films), against a bar of 15% and 90% for predicting no change", "least_change_taken_as_resolved": "57%"}, "mean bond length": {"bar": "missed, with an error in a change of 2.7% among films, against a bar of 2% and 22% for predicting no change", "least_change_taken_as_resolved": "4%"}, "mean coordination number": {"bar": "missed, with an error in a change of 13% (15% among films), against a bar of 10% and 69% for predicting no change", "least_change_taken_as_resolved": "17%"}}}, "atoms_in_the_cell": {"Ga": 11, "In": 29, "O": 60}, "density_g_per_cm3": 6.262, "youngs_modulus_gpa": 105.069, "mean_coordination": 5.225, "mean_bond_length_angstrom": 2.08, "formation_energy_ev_per_atom": -1.826, "static_dielectric_constant": 12.833, "refractive_index": 2.105, "bulk_modulus_gpa": 93.803, "shear_modulus_gpa": 40.001, "electronic_dielectric_constant": 4.181, "hse06_gap_between_levels_at_gamma_ev": 2.292, "failures": [], "structure_from_the_learned_potential": {"cubic_cell_side_angstrom": 11.05, "positions_angstrom": {"Ga": [[3.174, 5.841, 10.003], [5.163, 1.869, 3.689], [1.362, 6.148, 4.838], [10.134, 8.347, 10.488], [5.626, 7.549, 4.293], [5.468, 8.232, 10.417], [4.745, 10.557, 5.413], [2.24, 8.632, 10.54], [8.548, 2.139, 3.681], [2.318, 0.248, 2.99], [7.305, 1.224, 6.445]], "In": [[10.896, 2.327, 1.888], [7.107, 4.953, 6.858], [10.871, 9.385, 2.322], [6.447, 5.369, 10.301], [3.38, 1.574, 0.541], [0.961, 6.701, 7.698], [6.243, 0.041, 9.561], [9.587, 9.315, 7.539], [8.292, 10.93, 1.216], [9.342, 5.612, 9.11], [6.799, 4.968, 3.405], [3.428, 6.907, 2.142], [1.652, 9.594, 5.445], [10.482, 0.855, 5.564], [0.167, 0.24, 10.197], [8.263, 6.975, 1.473], [8.043, 9.822, 4.543], [8.516, 2.465, 9.119], [4.501, 2.958, 8.623], [9.225, 6.899, 4.58], [0.943, 3.391, 9.605], [2.214, 2.539, 5.556], [9.968, 3.938, 5.778], [6.857, 2.821, 0.878], [0.375, 5.787, 1.335], [2.856, 0.244, 8.34], [6.516, 7.979, 7.246], [5.019, 10.103, 1.991], [4.276, 4.844, 5.428]], "O": [[6.767, 2.877, 3.58], [3.122, 10.707, 1.323], [1.511, 0.71, 4.715], [9.14, 8.952, 1.104], [9.665, 9.939, 9.596], [4.391, 0.96, 9.633], [5.482, 3.496, 10.394], [8.207, 4.163, 10.233], [0.687, 8.437, 0.508], [6.117, 9.882, 0.227], [2.489, 5.775, 0.681], [4.125, 0.166, 3.761], [1.903, 1.885, 2.158], [5.157, 1.75, 1.731], [8.371, 10.75, 6.511], [8.827, 4.049, 7.607], [2.18, 7.236, 9.279], [10.614, 0.234, 1.178], [0.201, 3.865, 0.529], [0.165, 10.297, 6.717], [10.191, 3.116, 3.724], [1.594, 6.43, 3.081], [2.885, 4.213, 9.234], [2.256, 4.797, 5.733], [3.387, 10.152, 6.561], [3.177, 1.97, 7.311], [7.638, 1.129, 10.658], [4.837, 6.507, 9.626], [0.202, 4.989, 8.548], [10.288, 7.605, 8.565], [5.639, 6.541, 5.946], [5.356, 3.95, 6.982], [5.862, 0.968, 5.381], [5.984, 9.154, 5.369], [1.606, 9.562, 3.347], [7.279, 7.195, 3.455], [4.812, 5.798, 3.584], [1.791, 7.57, 5.984], [8.574, 2.238, 5.625], [9.344, 0.392, 3.867], [8.614, 2.008, 1.796], [6.974, 10.459, 2.824], [5.804, 9.173, 8.743], [9.86, 8.81, 4.069], [1.703, 9.998, 9.423], [4.463, 8.394, 3.141], [9.818, 6.557, 10.97], [1.875, 1.585, 10.118], [6.899, 7.269, 0.01], [8.134, 5.07, 5.038], [0.31, 2.55, 6.399], [9.805, 6.206, 2.634], [6.992, 4.909, 1.404], [10.76, 5.902, 5.669], [3.916, 3.014, 4.41], [3.826, 8.273, 0.366], [7.382, 6.33, 8.399], [8.378, 8.093, 6.241], [6.827, 1.6, 8.155], [10.454, 1.909, 9.232]]}}, "structure_relaxed_by_dft": {"cubic_cell_side_angstrom": 11.027, "positions_angstrom": {"Ga": [[3.172, 5.815, 9.963], [5.153, 1.861, 3.674], [1.358, 6.132, 4.822], [10.106, 8.325, 10.47], [5.604, 7.541, 4.287], [5.463, 8.223, 10.394], [4.725, 10.531, 5.398], [2.24, 8.612, 10.535], [8.541, 2.151, 3.671], [2.299, 0.241, 2.961], [7.283, 1.243, 6.434]], "In": [[10.883, 2.336, 1.88], [7.096, 4.931, 6.844], [10.845, 9.346, 2.33], [6.437, 5.363, 10.268], [3.376, 1.589, 0.53], [0.965, 6.696, 7.675], [6.236, 0.041, 9.543], [9.562, 9.3, 7.538], [8.278, 10.91, 1.222], [9.329, 5.6, 9.094], [6.781, 4.968, 3.409], [3.423, 6.879, 2.143], [1.645, 9.569, 5.422], [10.451, 0.84, 5.563], [0.164, 0.237, 10.193], [8.239, 6.95, 1.475], [8.014, 9.805, 4.538], [8.494, 2.457, 9.104], [4.511, 2.923, 8.592], [9.207, 6.896, 4.582], [0.94, 3.374, 9.552], [2.202, 2.52, 5.533], [9.967, 3.933, 5.787], [6.852, 2.828, 0.874], [0.374, 5.783, 1.316], [2.835, 0.232, 8.321], [6.49, 7.952, 7.239], [4.996, 10.081, 1.98], [4.258, 4.832, 5.421]], "O": [[6.76, 2.881, 3.562], [3.105, 10.688, 1.284], [1.485, 0.698, 4.692], [9.113, 8.93, 1.117], [9.62, 9.928, 9.589], [4.379, 0.947, 9.613], [5.46, 3.497, 10.379], [8.191, 4.148, 10.231], [0.682, 8.389, 0.524], [6.114, 9.867, 0.232], [2.491, 5.759, 0.671], [4.101, 0.162, 3.745], [1.911, 1.9, 2.148], [5.154, 1.748, 1.72], [8.369, 10.751, 6.508], [8.813, 4.034, 7.603], [2.178, 7.224, 9.257], [10.604, 0.226, 1.197], [0.209, 3.861, 0.506], [0.174, 10.264, 6.72], [10.196, 3.123, 3.728], [1.585, 6.411, 3.063], [2.888, 4.185, 9.19], [2.237, 4.769, 5.723], [3.374, 10.118, 6.552], [3.178, 1.942, 7.276], [7.631, 1.129, 10.635], [4.832, 6.503, 9.581], [0.207, 4.984, 8.516], [10.27, 7.591, 8.556], [5.61, 6.518, 5.94], [5.35, 3.922, 6.955], [5.856, 0.964, 5.352], [5.977, 9.137, 5.367], [1.615, 9.517, 3.322], [7.268, 7.203, 3.456], [4.794, 5.788, 3.568], [1.812, 7.554, 5.965], [8.555, 2.258, 5.616], [9.314, 0.394, 3.856], [8.615, 2.025, 1.78], [6.95, 10.446, 2.823], [5.786, 9.168, 8.718], [9.86, 8.813, 4.102], [1.685, 9.97, 9.415], [4.433, 8.386, 3.144], [9.79, 6.529, 10.956], [1.869, 1.574, 10.088], [6.908, 7.263, 11.013], [8.124, 5.068, 5.031], [0.313, 2.529, 6.411], [9.796, 6.209, 2.642], [6.982, 4.924, 1.408], [10.737, 5.904, 5.679], [3.906, 3.014, 4.395], [3.835, 8.252, 0.384], [7.373, 6.314, 8.381], [8.355, 8.078, 6.244], [6.779, 1.621, 8.142], [10.426, 1.893, 9.211]]}}, "run_times": ["r²SCAN response to a field in our DFT code, 4 runs (100 atoms): 27 to 31 s each on one H100."]}